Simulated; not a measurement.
{"formula": "Zn2SeS", "space_group": "P-4m2", "property": "point defect", "of": {"defect": "Ce on Zn's site"}, "method": {"name": "r²SCAN supercell at one k-point, searched from several starting structures in PBEsol, corrected for its size, and set against HSE06's band edges", "program": "VASP 6.6.1, with our DFT code for the band edges and the permittivity, and pydefect 0.10.1 for the correction", "known_error": "Levels of a 4f shell weren't checked against measurement, but in r²SCAN Eu's lay 1.1 and 2.9 eV nearer the valence band, in two crystals, than an empirical model of spectra puts them; formation energies were 0.5 eV off for Schottky and Frenkel pairs, nearly all in halides, and a like calculation of neutral oxygen vacancies was 0.8 eV off."}, "notes": ["The remaining notes are on the crystal's structure and ground state.", "The gap in r²SCAN is typically 20 to 30% too narrow, by our tests."], "caution": "Some of these results are doubtful; see the notes after them.", "structure": {"cell": {"a": 3.909, "c": 5.527}, "sites": [["Zn", "2g", 0, 0.5, 0.2629], ["Se", "1a", 0, 0, 0], ["S", "1c", 0.5, 0.5, 0.5]], "relaxed_in": "r²SCAN", "starting_structure": "a calculated one from the Materials Project"}, "values": {"host_band_gap_eV": 2.76, "stable_charges": [2, 1, 0], "transition_levels": [{"charges": "+2/+1", "above_valence_band_eV": 0.01, "below_conduction_band_eV": 2.75}, {"charges": "+1/0", "above_valence_band_eV": 2.58, "below_conduction_band_eV": 0.18}], "formation_energy_with_fermi_level_at_valence_band_top_eV": {"+2": 0.24, "+1": 0.25, "0": 2.83, "-1": 5.75}, "formation_energy_with_fermi_level_in_mid_gap_eV": 1.63, "growth_for_these_energies": {"favours_the_defect": "most", "chemical_potentials_from_elements_at_0_K_eV": {"Ce": -3.11, "Zn": 0.0}, "in_equilibrium_with": ["the phases into which the crystal would decompose, in its place", "elemental Zn", "solid ZnS from the Materials Project", "solid Ce₂S₃ from the Materials Project"]}, "unpaired_electrons": {"+2": 0, "+1": 1, "0": 2}, "capture_of_a_carrier": {"charge_before": 0, "captures": "hole", "zero_phonon_line_eV": 2.58, "relaxation_energy_eV": 0.25, "mean_phonon_energy_meV": 23, "huang_rhys_factor": 11.1, "classical_barrier_to_nonradiative_capture_eV": 5.34, "emission_peak_if_radiative_eV": 2.32, "emission_width_at_300_K_eV": 0.28}}, "ground_state": {"method": "r²SCAN", "program": "our DFT code", "energy_above_hull_meV_per_atom": 10, "magnetic_order": "none"}, "notes_on_the_results": {"notes": ["Charges from +2 to −2 were calculated, in a supercell of 48 atoms whose images lie 10.3 Å apart. There, at one mean-value k-point, away from Γ, VASP relaxed 25 defect structures with PBEsol, and then, with r²SCAN, the best at each charge that the defect held. A relaxation stops, often at its first step in the second functional, once it is predicted to gain under 4 meV more in the first or 8 meV in the second, and that gain is counted. One that runs out of steps may have up to 50 meV left. The size correction (after Kumagai and Oba) uses a static permittivity of 9.0.", "Aligned by the mean electrostatic potential, HSE06's valence-band top lies 0.38 eV below r²SCAN's, and its conduction-band bottom 0.21 eV above r²SCAN's, whose gap is 2.16 eV with the supercell's settings. Unless it is said below, a deep level stays put while those edges move, so its depth changes by that edge's shift.", "No negative state was found to be stable in the gap (though the crossing (0/−1) lies only 0.17 eV inside the conduction band).", "At a charge of +2, it has 2 S at 2.60 Å and 2 Se at 2.72 to 2.86 Å, where Zn had 2 S at 2.35 Å and 2 Se at 2.44 Å, and lies 0.7 Å off the site. At a charge of +1, with one unpaired electron and 96% of the atoms' spin on one Ce, it has 2 S at 2.68 Å and 2 Se at 2.79 Å, where Zn had 2 S at 2.35 Å and 2 Se at 2.44 Å. At a charge of 0, with two unpaired electrons and 85% of the atoms' spin on one Ce, it has 2 S at 2.70 Å and 2 Se at 2.87 Å, where Zn had 2 S at 2.35 Å and 2 Se at 2.44 Å, and lies 0.5 Å off the site.", "These energies put the crystal 10 meV per atom above its competing phases of other formulas, which is within the functional's error, so it is taken as level with them, which narrows the chemical potentials' range or fixes them.", "At a charge of 0 the defect can capture a hole from the valence-band top, which frees 2.58 eV. The atoms then move, by 3.8 amu^½ Å in mass-weighted distance, and give 0.25 eV to phonons, so the emission peaks at 2.32 eV. Of that relaxation, 0.11 eV is the correction for the cell's size, mostly for the ions' polarisation beyond it. The motion and its forces are only those within the cell. By the forces that set off that motion, the phonons' mean energy is 23 meV, and so the Huang–Rhys factor is 11. That makes the band 0.18 eV wide at half its height in the cold, and 0.28 eV at 300 K. The two states' parabolas cross 5.3 eV up, which is the classical barrier to capture without light. Any error in HSE06's gap passes into these energies. Stiff modes rule the phonons' mean energy, so the Huang–Rhys factor is a lower bound. This isn't the light of a transition within Ce's own d or f shells, which wasn't calculated. In our tests in GaN, this method's emission peaks were 0.15 to 0.9 eV too low.", "Where Ce has a partly filled d or f shell, its levels are less sure, since r²SCAN misplaces such a shell. Spin–orbit coupling is left out, though it is strong in the f shell of Ce. That near the valence-band top, and at so high a charge, (+2/+1) may not lie in the gap at all, given the error of the correction for the cell's size.", "With the Fermi level at the valence-band top, the formation energy is 9.48 eV at a charge of −2. By these runs that charge is never stable, and in a larger cell the defect may not keep it.", "The level (+2/+1) lies inside r²SCAN's own valence band, and would leave the gap if it moved with that edge to HSE06's. Each charge's spin was chosen at a k-point that splits degenerate levels, and in PBEsol unless another came close there, so a higher one may be the true one. Only the nearest neighbours are listed, so longer bonds may be left out. HSE06 often makes so wide a gap too narrow, by a few tenths of an eV or, in the widest, by over 2 eV, so levels may lie further from one edge or both than is given, and one just inside the true gap may be missed. The edges' error also passes into the formation energies of charged states, and of those with a shallow or localised carrier."]}, "run_times": {"this_property": ["Our DFT code, r²SCAN single point (4 atoms, 96 k-points): 10 s on 4 vCPUs (AMD EPYC 7R43).", "Our DFT code, HSE06 single point (4 atoms, 108 k-points): 9 s on 16 vCPUs (Intel Xeon).", "Our DFT code, r²SCAN single point with band energies (4 atoms, 216 k-points, bands at 4 k-points): 4 s on 4 vCPUs (AMD EPYC 9R45).", "Our DFT code, r²SCAN DFPT Γ-point phonons, permittivity and Born charges with their ground state (4 atoms, 245 k-points, further k-points of its own for the field's response): 20 s on 4 vCPUs (AMD EPYC 9R45).", "pydefect, finite-size charge corrections, 24 runs: 2 to 3 s each on 4 vCPUs, summing to 50 s.", "Its runs, timed or not, include those on the perfect crystal, and any on an element, but not those behind its hull of competing phases."]}}